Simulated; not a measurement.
{"formula": "Ba3Ir2Ga", "space_group": "P2_1/c", "property": "Bader charges", "method": {"name": "r²SCAN, with Bader's analysis of the density", "program": "our DFT code", "known_error": "In our tests on over 100 crystals, our DFT code's and VASP's mean charges of an element differed by 0.01 e in the median, and by about 0.3 e at most, in perchlorates, where our DFT code's match a calculation with all the electrons."}, "notes": ["Sites are numbered by element in the order of the structure's list, and are given only where an element's atoms differ by 0.05 e or more.", "A Bader charge is not an oxidation state: in a salt it's usually smaller, and in an alloy it also counts how the atoms share the space.", "Our own script averages the atoms' charges, and gives any maximum of the density on a bond between two like atoms of a non-metal or metalloid to those atoms.", "Electrons between the atoms, as in an electride, count as an atom's unless the density has a maximum there.", "The values leave out spin–orbit coupling."], "structure": {"cell": {"a": 6.54, "b": 12.257, "c": 10.213, "beta": 108.93}, "sites": [["Ba", "4e", 0.1758, 0.2284, 0.3426], ["Ba", "4e", 0.2162, 0.5885, 0.9643], ["Ba", "4e", 0.2898, 0.5422, 0.5873], ["Ir", "4e", 0.2357, 0.5194, 0.2591], ["Ir", "4e", 0.3706, 0.1432, 0.6585], ["Ga", "4e", 0.4047, 0.6963, 0.3155]], "relaxed_in": "r²SCAN", "starting_structure": "a calculated one from the Alexandria database"}, "values": {"mean_charges_e": {"Ba": 1.12, "Ir": -1.52, "Ga": -0.33}, "charges_of_unlike_sites_e": {"Ba1": 1.13, "Ba2": 1.14, "Ba3": 1.09, "Ir1": -1.56, "Ir2": -1.47}, "mean_basin_volumes_Å3": {"Ba": 31.4, "Ir": 35.0, "Ga": 29.4}}, "ground_state": {"method": "r²SCAN", "program": "our DFT code", "energy_above_hull_meV_per_atom": 29, "magnetic_order": "none"}, "run_times": {"this_property": ["Our DFT code, r²SCAN single point with Bader charges (24 atoms, 120 k-points): 40 s on 16 vCPUs (AMD EPYC)."]}}